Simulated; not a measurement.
{"subject": "A step of wet etching: the Si–O bond of Si(OH)₂–O in the ring Si(OH)₂O(SiH₂O)₂, attacked in water by H₃PO₄, with 3 further water molecules", "context": "The cluster is a free molecule that stands for one site of strained SiO₂, with no lattice to hold it. The etchant is met in hot phosphoric acid. Clusters and etchants are crossed systematically, so this needn't be a workable etch, and one step's rate isn't a film's etch rate.", "cluster_smiles": "O[Si:1]1(O)O[SiH2]O[SiH2][O:2]1", "etchant_smiles": "[OH:3]P(O)(O)=O", "numbered_atoms": "1 is the centre, 2 leaves it, and 3 or an atom like it attacks. Protons on N, O, S and halogens are free to move, so the names are of the starting forms.", "total_charge": 0, "method": {"search": "A learned potential (OrbMol-v2), with a correction for the solvent that we fitted to DFT, searched at random for the complexes, intermediates and saddles, with protons passing directly or by way of the other molecules. It kept only paths on which the named etchant breaks the named bond, though a water may bind the centre too, and which leave the cluster's other bonds whole. So an attack by another of the molecules, on another bond or on a capping group may be faster. Most of that search ran on a quicker network that we taught to copy the potential, which then refined the lowest. All structures are closed shells, so no path by way of radicals, or of the solid's own electrons and holes, was searched.", "structures_and_vibrations": "B3LYP-D4 in PySCF, in a C-PCM continuum of water with SMD's radii (but at least 2 Å for metals), then converged the lowest candidates, followed each saddle downhill to both its ends by relaxations in short steps, and gave the vibrations, by differences of its forces. Its basis is def2-SVP on H to F, and def2-TZVP on heavier atoms without the main groups' f functions, with diffuse functions on N, chalcogens and halogens. Every structure, vibration and energy here is from DFT or beyond. ", "energies": "Final energies are single points by PySCF, in the def2-TZVPD basis with density fitting, in SMD's continuum of water at 25 °C, with SMD18's radii for Br and I and at least 2 Å for each metal. Elements past Kr have def2's scalar-relativistic core potentials, and there is no other relativity, no spin–orbit coupling and no counterpoise correction. The second continuum is C-PCM, with 1.2 times the van der Waals radii (1.32 Å for H, and at least 2.4 Å for metals) and no surface tensions. The values in a vacuum are on the same structures. There most ions with two or more negative charges don't bind their last electrons, which only the basis holds in. CCSD(T) is a composite estimate of its basis limit in a vacuum, with ωB97M-V's solvation energy added: Hartree–Fock in quadruple zeta, MP2's correlation extrapolated from triple and quadruple zeta (both by PySCF), and Psi4's DLPNO-CCSD(T) less its local MP2 in triple zeta, with its normal cut-offs, but for a tight one on pairs and looser ones on triples. The bases are jun-cc-pV(n+d)Z for H, B to F and Al to Cl, cc-pwCVnZ for the d block, and aug-cc-pwCVnZ less its highest diffuse shell for the heavier p block, with core potentials from Cu on. The d block's outer cores and the heavier p block's d shells are correlated, and other cores are frozen. On 14 small reactions of ours, the local approximation was 0.014 eV (0.6% of their mean size) from canonical CCSD(T) on average, and at most 0.04 eV (3%), and bound every complex a little too weakly.", "charges_and_bond_orders": "Charges, Wiberg's bond orders (both in intrinsic atomic orbitals) and frontier levels are ωB97M-V's in SMD. Atoms are numbered by their lines in that point's own structure, and angles are in degrees.", "free_energies": "A free energy adds to each method's energy the zero-point and thermal terms of a rigid rotor and harmonic oscillator, with Grimme's free-rotor entropy for soft modes, at 1 mol/L. Each state is the lowest arrangement that was found for it, with no symmetry number or entropy of conformers, so values are for one bond. Changes of conformer and of hydrogen bonds, the moves of protons away from an intermediate's centre or within the reactants' and products' complexes, and a metal's uptake of water are all taken to be fast.", "barriers_and_rates": "The barrier is the largest rise in free energy along the path, from the separate reactants, their complex, or any intermediate that is reached before that rise's top. B3LYP-D4, with estimated thermal terms, judges which minima off the path are so reached. But where such a minimum seemed deep enough to raise the barrier, and its way in lay within about 30 kJ/mol of that top, ωB97M-V at 25 °C settles it for all methods. Every method's barrier is along the path that is lowest by ωB97M-V, which needn't be its own lowest. Rates are Eyring's, with no tunnelling or recrossing. The continuum is that of pure water at 25 °C at every temperature, which is a rough stand-in for a hot or concentrated bath, and its own entropy is counted in the energy. Bringing molecules together costs a gas's entropy here, so a barrier from the separate reactants probably grows too fast with temperature, by roughly 15 kJ/mol in 100 K, and these rates give no reliable activation energy."}, "known_errors": "These calculations missed their check against measurements, in every method. On 31 measured rates of molecules in water, ωB97M-V's barriers are 13 kJ/mol (17%) off on average, which is over a hundredfold in rate. It orders 49 of 53 clearly different pairs of molecules' rates rightly, but its differences are about as far off as the measured ones are large. Against 19 etch rates of Si, Ge and their compounds, each taken as one site's barrier, it's 27 kJ/mol (30%) off, and orders only 16 of 21 clear pairs rightly, so it doesn't predict selectivities. Its 22 activation energies are 30 kJ/mol (51%) too low on average. No molecule tested an oxidation, fluoride's attack on Si, or any bond of Si or Ge but Si–O, and nothing tested HfO₂, ZrO₂, a low-k film or any III–V compound but AlN. For Si–O bonds, ωB97M-V's barriers are 13 kJ/mol (19%) too high on average for four methylsiloxanes with H₃O⁺ and OH⁻, but 30 (30%) too low against six etch rates of silica. In our own tests, three new searches in place of the one, with an earlier and less thorough way of following them up, moved 102 barriers by 4 kJ/mol (6%) on average, 13 of them by over 10, and by at most 26. Converging and vibrating the structures again in a triple-zeta basis on every atom moved 21 smaller cases' barriers by 1.2 kJ/mol (1.4%) on average, and by at most 4. The forces leave out the grid's response. Adding it, on a finer grid, moved 34 structures' free energies by 0.3 kJ/mol on average (0.4% of a typical barrier), and by at most 3.", "separate_reactants": {"about": "The zero of every level is the cluster alone at 1 mol/L, and the etchant together with its waters at 1 mol/L, each in the continuum.", "cluster": {"centre": "Si2", "centre's_charge": 1.96, "centre's_neighbours": [{"atoms": "Si2–O8", "group": "O(Si), which leaves", "length_ang": 1.639, "bond_order": 0.71, "charge": -1.02, "hydrogen_bonds_accepted": 0}, {"atoms": "Si2–O1", "group": "OH", "length_ang": 1.625, "bond_order": 0.77, "charge": -0.91, "hydrogen_bonds_accepted": 0, "angle_from_the_leaving_atom": 112}, {"atoms": "Si2–O3", "group": "OH", "length_ang": 1.625, "bond_order": 0.77, "charge": -0.91, "hydrogen_bonds_accepted": 0, "angle_from_the_leaving_atom": 112}, {"atoms": "Si2–O4", "group": "O(Si)", "length_ang": 1.639, "bond_order": 0.71, "charge": -1.02, "hydrogen_bonds_accepted": 0, "angle_from_the_leaving_atom": 106}], "highest_filled_eV": -10.869, "lowest_empty_eV": 0.649}, "etchant_with_its_waters": {"molecules": "H₃PO₄ + 3 H₂O", "highest_filled_eV": -11.023, "imaginary_modes_counted_as_real_per_cm": ["14i"]}}, "mechanism": "associative: the centre takes a new group, and the bond breaks afterwards", "lowest_path_found": [{"point": "the reactants' complex", "molecules": "Si₃H₆O₅ + H₃PO₄ + 3 H₂O", "free_energy_at_25_C_kJ_per_mol": {"ωB97M-V": 20.0, "PBE0-D3(BJ)": 10.4, "r²SCAN-D4": 9.6, "LC-ωPBE-D3(BJ)": 19.8, "ωB97M-V in C-PCM": 16.0}, "energy_without_thermal_terms_by_ωB97M-V_kJ_per_mol": -51.2, "centre": "Si2", "centre's_charge": 1.93, "centre's_neighbours": [{"atoms": "Si2–O8", "group": "O(Si), which leaves", "length_ang": 1.63, "bond_order": 0.73, "charge": -1.01, "hydrogen_bonds_accepted": 0}, {"atoms": "Si2–O1", "group": "OH", "length_ang": 1.629, "bond_order": 0.75, "charge": -0.9, "hydrogen_bonds_accepted": 1, "angle_from_the_leaving_atom": 108}, {"atoms": "Si2–O3", "group": "OH", "length_ang": 1.617, "bond_order": 0.8, "charge": -0.92, "hydrogen_bonds_accepted": 0, "angle_from_the_leaving_atom": 110}, {"atoms": "Si2–O4", "group": "O(Si)", "length_ang": 1.657, "bond_order": 0.67, "charge": -1.02, "hydrogen_bonds_accepted": 1, "angle_from_the_leaving_atom": 106}]}, {"point": "saddle 1", "what": "Between the two ends of its descents, Si2–O13 forms.", "unstable_mode_per_cm": "121i", "that_mode_mostly_changes": ["Si2–O13"], "free_energy_at_25_C_kJ_per_mol": {"ωB97M-V": 68.4, "PBE0-D3(BJ)": 64.9, "r²SCAN-D4": 60.6, "LC-ωPBE-D3(BJ)": 69.0, "ωB97M-V in C-PCM": 68.8}, "energy_without_thermal_terms_by_ωB97M-V_kJ_per_mol": -8.1, "centre": "Si2", "centre's_charge": 1.9, "centre's_neighbours": [{"atoms": "Si2–O8", "group": "O(Si), which leaves", "length_ang": 1.674, "bond_order": 0.66, "charge": -1.02, "hydrogen_bonds_accepted": 0}, {"atoms": "Si2–O1", "group": "OH", "length_ang": 1.668, "bond_order": 0.68, "charge": -0.85, "hydrogen_bonds_accepted": 2, "angle_from_the_leaving_atom": 100}, {"atoms": "Si2–O3", "group": "OH", "length_ang": 1.651, "bond_order": 0.73, "charge": -0.87, "hydrogen_bonds_accepted": 1, "angle_from_the_leaving_atom": 101}, {"atoms": "Si2–O4", "group": "O(Si)", "length_ang": 1.634, "bond_order": 0.72, "charge": -1.01, "hydrogen_bonds_accepted": 0, "angle_from_the_leaving_atom": 102}, {"atoms": "Si2–O13", "group": "O(P)", "length_ang": 2.31, "bond_order": 0.2, "charge": -0.98, "hydrogen_bonds_accepted": 1, "angle_from_the_leaving_atom": 179}]}, {"point": "intermediate 1", "what": "an adduct", "molecules": "Si₃H₉PO₉ + 3 H₂O", "free_energy_at_25_C_kJ_per_mol": {"ωB97M-V": 51.3, "PBE0-D3(BJ)": 45.1, "r²SCAN-D4": 41.5, "LC-ωPBE-D3(BJ)": 47.0, "ωB97M-V in C-PCM": 42.7}, "energy_without_thermal_terms_by_ωB97M-V_kJ_per_mol": -19.4, "centre": "Si2", "centre's_charge": 1.86, "centre's_neighbours": [{"atoms": "Si2–O8", "group": "O(Si), which leaves", "length_ang": 1.686, "bond_order": 0.64, "charge": -1.01, "hydrogen_bonds_accepted": 1}, {"atoms": "Si2–O1", "group": "OH", "length_ang": 1.68, "bond_order": 0.68, "charge": -0.87, "hydrogen_bonds_accepted": 1, "angle_from_the_leaving_atom": 117}, {"atoms": "Si2–O3", "group": "OH", "length_ang": 1.674, "bond_order": 0.7, "charge": -0.87, "hydrogen_bonds_accepted": 1, "angle_from_the_leaving_atom": 118}, {"atoms": "Si2–O4", "group": "O(Si)", "length_ang": 1.737, "bond_order": 0.58, "charge": -1.03, "hydrogen_bonds_accepted": 0, "angle_from_the_leaving_atom": 96}, {"atoms": "Si2–O9", "group": "O(P)", "length_ang": 1.864, "bond_order": 0.43, "charge": -0.96, "hydrogen_bonds_accepted": 0, "angle_from_the_leaving_atom": 89}]}, {"point": "saddle 2", "what": "Between the two ends of its descents, H31 moves from O16 to O3.", "unstable_mode_per_cm": "465i", "that_mode_mostly_changes": ["O16–H31", "O3–H31"], "free_energy_at_25_C_kJ_per_mol": {"ωB97M-V": 58.8, "PBE0-D3(BJ)": 54.4, "r²SCAN-D4": 47.6, "LC-ωPBE-D3(BJ)": 54.0, "ωB97M-V in C-PCM": 57.3}, "energy_without_thermal_terms_by_ωB97M-V_kJ_per_mol": -10.6, "centre": "Si2", "centre's_charge": 1.88, "centre's_neighbours": [{"atoms": "Si2–O8", "group": "O(Si), which leaves", "length_ang": 1.727, "bond_order": 0.59, "charge": -1.03, "hydrogen_bonds_accepted": 0}, {"atoms": "Si2–O1", "group": "OH", "length_ang": 1.688, "bond_order": 0.68, "charge": -0.85, "hydrogen_bonds_accepted": 2, "angle_from_the_leaving_atom": 92}, {"atoms": "Si2–O3", "group": "OH₂", "length_ang": 1.746, "bond_order": 0.56, "charge": -0.74, "hydrogen_bonds_accepted": 0, "angle_from_the_leaving_atom": 88}, {"atoms": "Si2–O4", "group": "O(Si)", "length_ang": 1.657, "bond_order": 0.68, "charge": -1.02, "hydrogen_bonds_accepted": 0, "angle_from_the_leaving_atom": 98}, {"atoms": "Si2–O13", "group": "O(P)", "length_ang": 1.763, "bond_order": 0.51, "charge": -0.98, "hydrogen_bonds_accepted": 0, "angle_from_the_leaving_atom": 168}], "other_changing_bonds": [{"atoms": "O3–H31", "length_ang": 1.171, "bond_order": 0.45}, {"atoms": "O16–H31", "length_ang": 1.255, "bond_order": 0.38}]}, {"point": "intermediate 2", "what": "an adduct", "molecules": "Si₃H₉PO₉ + 3 H₂O", "free_energy_at_25_C_kJ_per_mol": {"ωB97M-V": 51.4, "PBE0-D3(BJ)": 49.5, "r²SCAN-D4": 46.6, "LC-ωPBE-D3(BJ)": 49.4, "ωB97M-V in C-PCM": 46.6}, "energy_without_thermal_terms_by_ωB97M-V_kJ_per_mol": -25.6, "centre": "Si2", "centre's_charge": 1.88, "centre's_neighbours": [{"atoms": "Si2–O8", "group": "O(Si), which leaves", "length_ang": 1.739, "bond_order": 0.58, "charge": -1.02, "hydrogen_bonds_accepted": 1}, {"atoms": "Si2–O1", "group": "OH₂", "length_ang": 1.938, "bond_order": 0.37, "charge": -0.69, "hydrogen_bonds_accepted": 0, "angle_from_the_leaving_atom": 174}, {"atoms": "Si2–O3", "group": "OH", "length_ang": 1.652, "bond_order": 0.75, "charge": -0.9, "hydrogen_bonds_accepted": 0, "angle_from_the_leaving_atom": 96}, {"atoms": "Si2–O4", "group": "O(Si)", "length_ang": 1.65, "bond_order": 0.69, "charge": -1.01, "hydrogen_bonds_accepted": 0, "angle_from_the_leaving_atom": 97}, {"atoms": "Si2–O12", "group": "O(P)", "length_ang": 1.686, "bond_order": 0.61, "charge": -0.97, "hydrogen_bonds_accepted": 0, "angle_from_the_leaving_atom": 94}]}, {"point": "saddle 3", "what": "Between the two ends of its descents, Si2–O8 breaks, H23 moves from O9 to O8 and H26 moves from O1 to O14.", "unstable_mode_per_cm": "599i", "that_mode_mostly_changes": ["O9–H23", "O8–H23"], "free_energy_at_25_C_kJ_per_mol": {"ωB97M-V": 79.8, "PBE0-D3(BJ)": 69.3, "r²SCAN-D4": 63.7, "LC-ωPBE-D3(BJ)": 73.6, "ωB97M-V in C-PCM": 81.7}, "energy_without_thermal_terms_by_ωB97M-V_kJ_per_mol": 14.7, "centre": "Si2", "centre's_charge": 1.88, "centre's_neighbours": [{"atoms": "Si2–O8", "group": "OH(Si), which leaves", "length_ang": 1.989, "bond_order": 0.36, "charge": -0.91, "hydrogen_bonds_accepted": 0}, {"atoms": "Si2–O1", "group": "OH", "length_ang": 1.743, "bond_order": 0.57, "charge": -0.85, "hydrogen_bonds_accepted": 1, "angle_from_the_leaving_atom": 174}, {"atoms": "Si2–O3", "group": "OH", "length_ang": 1.656, "bond_order": 0.74, "charge": -0.9, "hydrogen_bonds_accepted": 0, "angle_from_the_leaving_atom": 84}, {"atoms": "Si2–O4", "group": "O(Si)", "length_ang": 1.649, "bond_order": 0.69, "charge": -1.02, "hydrogen_bonds_accepted": 0, "angle_from_the_leaving_atom": 89}, {"atoms": "Si2–O12", "group": "O(P)", "length_ang": 1.67, "bond_order": 0.64, "charge": -0.98, "hydrogen_bonds_accepted": 0, "angle_from_the_leaving_atom": 86}], "other_changing_bonds": [{"atoms": "O1–H26", "length_ang": 1.471, "bond_order": 0.21}, {"atoms": "O8–H23", "length_ang": 1.165, "bond_order": 0.45}, {"atoms": "O9–H23", "length_ang": 1.255, "bond_order": 0.37}, {"atoms": "O14–H26", "length_ang": 1.047, "bond_order": 0.61}]}, {"point": "the products' complex", "molecules": "Si₃H₉PO₉ + 3 H₂O", "free_energy_at_25_C_kJ_per_mol": {"ωB97M-V": 10.4, "PBE0-D3(BJ)": 1.8, "r²SCAN-D4": 0.9, "LC-ωPBE-D3(BJ)": 7.3, "ωB97M-V in C-PCM": 5.0}, "energy_without_thermal_terms_by_ωB97M-V_kJ_per_mol": -57.6, "centre": "Si2", "centre's_charge": 1.96, "centre's_neighbours": [{"atoms": "Si2–O8", "group": "OH(Si), which leaves", "length_ang": 3.432, "bond_order": 0, "charge": -0.9, "hydrogen_bonds_accepted": 1}, {"atoms": "Si2–O1", "group": "OH", "length_ang": 1.627, "bond_order": 0.76, "charge": -0.88, "hydrogen_bonds_accepted": 1}, {"atoms": "Si2–O3", "group": "OH", "length_ang": 1.621, "bond_order": 0.79, "charge": -0.91, "hydrogen_bonds_accepted": 0}, {"atoms": "Si2–O4", "group": "O(Si)", "length_ang": 1.615, "bond_order": 0.74, "charge": -1.01, "hydrogen_bonds_accepted": 0}, {"atoms": "Si2–O12", "group": "O(P)", "length_ang": 1.647, "bond_order": 0.66, "charge": -0.98, "hydrogen_bonds_accepted": 0}]}], "barrier": {"at_25_C_kJ_per_mol": {"ωB97M-V": 79.8, "PBE0-D3(BJ)": 69.3, "r²SCAN-D4": 63.7, "LC-ωPBE-D3(BJ)": 73.6, "ωB97M-V in C-PCM": 81.7}, "range_over_the_methods_kJ_per_mol": 18.0, "that_range_as_percent_of_ωB97M-V's_barrier": 23, "by_ωB97M-V_it_runs": "from the separate reactants to saddle 3", "its_parts_by_ωB97M-V_kJ_per_mol": {"energy_in_a_vacuum": -24.5, "the_continuum": 39.2, "zero_point_energy": 2.9, "thermal_enthalpy": -5.6, "minus_T_times_entropy": 67.8}, "the_same_rise_by_the_structures'_B3LYP-D4_kJ_per_mol": 64.4}, "rates": [{"celsius": 25, "barrier_by_ωB97M-V_kJ_per_mol": 79.8, "log10_of_the_rate_per_second_with_1_mol_per_L_of_etchant": {"ωB97M-V": -1.2, "PBE0-D3(BJ)": 0.7, "r²SCAN-D4": 1.6, "LC-ωPBE-D3(BJ)": -0.1, "ωB97M-V in C-PCM": -1.5}, "log10_of_the_dilute_rate_constant_from_the_separate_reactants_by_ωB97M-V_L_per_mol_s": -1.2}, {"celsius": 80, "barrier_by_ωB97M-V_kJ_per_mol": 92.3, "log10_of_the_rate_per_second_with_1_mol_per_L_of_etchant": {"ωB97M-V": -0.8, "PBE0-D3(BJ)": 0.8, "r²SCAN-D4": 1.6, "LC-ωPBE-D3(BJ)": 0.1, "ωB97M-V in C-PCM": -1.1}}, {"celsius": 160, "barrier_by_ωB97M-V_kJ_per_mol": 110.6, "log10_of_the_rate_per_second_with_1_mol_per_L_of_etchant": {"ωB97M-V": -0.4, "PBE0-D3(BJ)": 0.9, "r²SCAN-D4": 1.6, "LC-ωPBE-D3(BJ)": 0.4, "ωB97M-V in C-PCM": -0.6}}], "net_reaction": {"about": "That bond's reaction with the neutral reagent, between separate molecules in the continuum with no explicit water, each at 1 mol/L but for water, which is pure. Against eight measured equilibria, ωB97M-V's net reactions are 28 kJ/mol (109%) too favourable for the four in which HF replaces a borate's OH, and 6 (47%) off on average for the rest.", "smiles": "O=P(O)(O)O + O[Si]1(O)O[SiH2]O[SiH2]O1 >> O=P(O)(O)O[Si](O)(O)O[SiH2]O[SiH2]O", "free_energy_at_25_C_kJ_per_mol": {"ωB97M-V": 13.6, "PBE0-D3(BJ)": 8.9, "r²SCAN-D4": 8.9, "LC-ωPBE-D3(BJ)": 11.2, "CCSD(T)": 16.1, "ωB97M-V in C-PCM": 13.0}, "energy_without_thermal_terms_by_ωB97M-V_kJ_per_mol": -41.7}, "starts_in_the_search": 9930, "series": ["Si(OH)₂ in a ring of O and SiH₂, in which what changes is the ring's size", "Si(OH)₂–O in the ring Si(OH)₂O(SiH₂O)₂ with each etchant"], "structures_ang": {"the separate cluster": ["O 1.630 1.634 1.408", "Si 0.317 0.715 1.139", "O -0.512 0.855 2.529", "O 0.708 -0.841 0.806", "Si 0.437 -1.855 -0.472", "O -0.431 -0.987 -1.577", "Si -1.015 0.557 -1.584", "O -0.547 1.238 -0.152", "H 2.289 1.741 0.706", "H -1.347 0.377 2.639", "H -0.353 -3.014 -0.019", "H 1.727 -2.257 -1.061", "H -0.416 1.307 -2.703", "H -2.487 0.531 -1.656"], "the reactants' complex": ["O 0.784 -0.732 -1.231", "Si 1.462 0.644 -0.683", "O 1.051 1.940 -1.558", "O 1.040 0.866 0.904", "Si 1.865 0.646 2.324", "O 3.441 0.387 1.911", "Si 4.236 0.290 0.467", "O 3.081 0.458 -0.704", "O -2.841 -0.430 0.828", "P -2.693 -1.303 -0.446", "O -4.199 -1.543 -0.873", "O -2.192 -2.720 -0.017", "O -1.862 -0.683 -1.526", "O -1.712 1.827 0.910", "O 0.327 -2.856 0.503", "O -1.624 2.018 -1.849", "H -0.198 -0.727 -1.410", "H 0.086 2.067 -1.764", "H 1.752 1.869 3.139", "H 1.338 -0.540 3.023", "H 4.875 -1.033 0.344", "H 5.208 1.392 0.357", "H -2.377 0.505 0.849", "H -4.326 -2.125 -1.643", "H -1.196 -2.791 0.218", "H -0.766 1.618 1.047", "H -1.761 2.137 -0.023", "H 0.517 -2.573 1.412", "H 0.664 -2.129 -0.070", "H -2.117 2.459 -2.557", "H -1.861 1.060 -1.885"], "saddle 1": ["O 0.237 0.665 -1.499", "Si -0.940 1.058 -0.385", "O -2.476 0.568 -0.739", "O -0.449 1.012 1.173", "Si 0.156 2.089 2.258", "O -0.014 3.590 1.596", "Si -0.645 4.066 0.142", "O -1.073 2.704 -0.661", "O -0.861 -3.696 -0.784", "P -1.058 -2.257 -1.114", "O -2.566 -2.021 -1.580", "O -0.135 -1.885 -2.366", "O -0.772 -1.218 -0.029", "O 1.346 -1.627 1.308", "O 1.470 -4.091 0.590", "O 2.689 -0.107 -0.279", "H 0.446 1.385 -2.117", "H 0.437 -1.431 0.855", "H -0.624 2.002 3.507", "H 1.587 1.812 2.484", "H -1.835 4.907 0.379", "H 0.390 4.801 -0.612", "H 1.344 -4.729 1.310", "H 0.132 -0.935 -2.312", "H -2.816 -1.081 -1.402", "H -3.067 1.281 -1.029", "H 1.996 -1.064 0.756", "H 0.614 -4.078 0.088", "H 1.507 -2.618 1.091", "H 1.907 0.224 -0.774", "H 3.073 0.676 0.146"], "intermediate 1": ["O -2.281 -0.598 0.631", "Si -0.775 -0.883 -0.058", "O 0.310 -2.025 0.507", "O -1.431 -1.969 -1.244", "Si -1.576 -2.092 -2.853", "O -1.166 -0.616 -3.496", "Si -0.633 0.717 -2.692", "O -0.219 0.266 -1.160", "O -0.118 0.182 1.323", "P 0.572 1.520 1.479", "O -0.438 2.692 1.505", "O 1.594 1.721 0.291", "O 1.390 1.644 2.773", "O 2.967 -1.520 0.927", "O -2.786 2.069 0.841", "O 3.237 0.011 3.091", "H -2.987 -1.084 0.178", "H 0.251 -2.857 0.012", "H -2.972 -2.399 -3.234", "H -0.655 -3.109 -3.407", "H 0.573 1.254 -3.351", "H -1.714 1.722 -2.636", "H 2.002 -1.677 0.778", "H -1.419 2.472 1.212", "H 1.240 1.290 -0.520", "H 3.263 -1.031 0.144", "H 3.187 -0.577 2.280", "H -2.717 1.083 0.759", "H -3.006 2.388 -0.049", "H 4.107 0.440 3.056", "H 2.199 0.965 2.914"], "saddle 2": ["O 1.468 0.762 0.702", "Si -0.106 0.164 0.834", "O -0.680 -1.127 1.859", "O -1.209 0.698 -0.281", "Si -2.293 1.906 -0.479", "O -2.311 2.801 0.908", "Si -1.443 2.580 2.303", "O -0.501 1.273 2.098", "O 1.873 -2.405 -1.764", "P 0.407 -1.856 -1.558", "O 0.135 -0.783 -2.681", "O -0.594 -2.958 -1.651", "O 0.436 -1.161 -0.193", "O 1.498 1.407 -2.121", "O 3.476 -0.891 -0.346", "O -1.506 -3.182 0.871", "H 1.653 1.518 1.280", "H -1.142 -0.859 2.670", "H -3.634 1.331 -0.708", "H -1.882 2.767 -1.606", "H -0.625 3.790 2.540", "H -2.389 2.371 3.421", "H 2.566 -1.844 -1.280", "H 0.666 0.068 -2.556", "H -2.478 -3.190 0.892", "H 2.384 1.407 -2.513", "H 1.646 1.315 -1.156", "H 2.829 -0.270 0.063", "H 4.081 -0.330 -0.856", "H -1.241 -3.177 -0.097", "H -1.086 -2.126 1.403"], "intermediate 2": ["O -2.043 -0.264 -1.131", "Si -0.631 -1.324 -0.330", "O -1.708 -2.563 -0.509", "O 0.335 -0.864 -1.586", "Si 1.868 -1.068 -2.131", "O 2.588 -2.198 -1.168", "Si 1.973 -2.975 0.154", "O 0.556 -2.251 0.539", "O 0.511 -0.912 2.944", "P 0.138 0.331 2.042", "O 1.478 0.738 1.348", "O -0.814 -0.200 0.913", "O -0.515 1.390 2.843", "O -1.474 2.273 -0.993", "O -2.241 3.020 1.459", "O 1.215 2.459 -0.516", "H -2.291 -0.522 -2.034", "H -1.385 -3.413 -0.178", "H 1.822 -1.568 -3.519", "H 2.612 0.201 -2.039", "H 1.764 -4.398 -0.188", "H 2.911 -2.832 1.286", "H 0.637 -1.708 2.378", "H 1.395 1.458 0.611", "H -1.854 2.851 -1.672", "H -1.853 0.732 -1.142", "H -1.835 2.592 -0.116", "H -1.658 2.446 2.013", "H -3.146 2.758 1.686", "H 1.392 3.363 -0.214", "H 0.252 2.444 -0.751"], "saddle 3": ["O -1.863 -0.584 -1.015", "Si -0.373 -1.269 -0.424", "O -0.903 -2.837 -0.376", "O 0.541 -0.774 -1.703", "Si 2.002 -0.915 -2.423", "O 2.792 -2.182 -1.716", "Si 2.458 -2.916 -0.277", "O 1.261 -2.016 0.428", "O 1.525 -0.613 2.360", "P 0.501 0.442 1.936", "O 1.315 1.498 1.076", "O -0.473 -0.265 0.907", "O -0.307 1.078 3.016", "O -2.461 1.752 -0.293", "O -0.188 3.119 -0.449", "O -2.830 1.620 2.226", "H -2.074 -0.766 -1.942", "H -1.812 -2.951 -0.693", "H 1.819 -1.211 -3.857", "H 2.776 0.327 -2.222", "H 1.999 -4.293 -0.541", "H 3.644 -2.885 0.600", "H 1.496 -1.432 1.409", "H 0.763 2.146 0.557", "H -2.643 1.713 0.726", "H -2.225 0.784 -0.612", "H -1.630 2.304 -0.405", "H 0.186 3.169 -1.345", "H -0.260 4.041 -0.149", "H -1.920 1.452 2.592", "H -3.117 2.464 2.608"], "the products' complex": ["O -2.291 -0.247 -1.490", "Si -1.057 -0.983 -0.726", "O -1.398 -2.544 -0.451", "O 0.331 -0.795 -1.529", "Si 1.934 -1.069 -1.758", "O 2.496 -2.066 -0.591", "Si 2.251 -3.329 0.431", "O 0.774 -3.196 1.153", "O 0.481 -0.993 2.628", "P 0.029 0.202 1.871", "O 1.235 0.930 1.200", "O -0.968 -0.157 0.696", "O -0.770 1.184 2.773", "O -1.953 2.514 -1.047", "O -2.044 3.065 1.631", "O 0.747 2.663 -0.609", "H -2.565 -0.527 -2.377", "H -0.737 -3.016 0.108", "H 2.101 -1.707 -3.078", "H 2.652 0.215 -1.669", "H 2.224 -4.592 -0.331", "H 3.336 -3.291 1.433", "H 0.659 -2.446 1.803", "H 1.027 1.638 0.478", "H -2.387 3.109 -1.678", "H -2.219 1.604 -1.298", "H -2.059 2.898 0.656", "H -1.593 3.917 1.740", "H -1.264 1.963 2.302", "H -0.210 2.622 -0.859", "H 1.237 2.433 -1.414"]}, "run_times": ["search by a learned potential (OrbMol-v2) plus a model of solvation (31 atoms): 893 s on 32 vCPUs (AMD EPYC).", "convergence of saddles, with the descents to their ends, by B3LYP-D4 in C-PCM water, in PySCF, 4 runs (31 atoms): 942 to 2,488 s each on 16 vCPUs (AMD EPYC).", "relaxation of the lowest candidates by B3LYP-D4 in C-PCM water, in PySCF, 5 runs (31 atoms): 174 to 757 s each on 16 vCPUs (AMD EPYC, Intel Xeon).", "vibrations by B3LYP-D4 in C-PCM water, in PySCF, 8 runs (31 atoms): 1,057 to 1,349 s each on 32 vCPUs (AMD EPYC, Intel Xeon).", "def2-TZVPD single points in PySCF, in four functionals in SMD water, and in ωB97M-V also in C-PCM and a vacuum, 10 runs (31 atoms): 693 to 1,353 s each on 8 vCPUs (AMD EPYC, Intel Xeon).", "search by a learned potential (OrbMol-v2) plus a model of solvation, 5 runs (14 to 31 atoms): 96 to 955 s each on 16 vCPUs (AMD EPYC, Intel Xeon).", "relaxation of the lowest candidates by B3LYP-D4 in C-PCM water, in PySCF, 2 runs (14 to 22 atoms): 115 to 651 s each on 8 vCPUs (Intel Xeon).", "vibrations by B3LYP-D4 in C-PCM water, in PySCF, 4 runs (14 to 22 atoms): 163 to 780 s each on 16 vCPUs (AMD EPYC).", "relaxation of the lowest candidates by B3LYP-D4 in C-PCM water, in PySCF, 3 runs (8 to 17 atoms): 66 to 276 s each on 4 vCPUs (AMD EPYC, Intel Xeon).", "def2-TZVPD single points in PySCF, in four functionals in SMD water, and in ωB97M-V also in C-PCM and a vacuum, 5 runs (8 to 22 atoms): 177 to 923 s each on 4 vCPUs (AMD EPYC, Intel Xeon).", "search by a learned potential (OrbMol-v2) plus a model of solvation (8 atoms): 161 s on 4 vCPUs (AMD EPYC).", "vibrations by B3LYP-D4 in C-PCM water, in PySCF (8 atoms): 79 s on 4 vCPUs (AMD EPYC)."]}